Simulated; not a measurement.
{"formula": "Sr3Sc(BO3)3", "space_group": "R-3", "property": "spin–orbit splittings at the band edges", "method": {"name": "r²SCAN with spin–orbit coupling", "program": "dft", "known_error": "In our tests on 11 semiconductors with no atom heavier than tellurium, r²SCAN's split-off energies were typically 5% under the measured ones (in Carrier and Wei, arXiv:cond-mat/0403409), while its gaps are usually too narrow, and its spin splittings have had only one test against measurement (Sakano et al., arXiv:1205.3005)."}, "notes": ["The bands, and so the gap, were made self-consistent with spin–orbit coupling, with no atom moved.", "The crystal has an inversion, which with time reversal keeps every level twofold, so no band's spins are split.", "Coordinates of k are in the reciprocal axes of the conventional cell.", "The remaining notes are on the crystal's structure and ground state.", "The gap in r²SCAN is typically 20 to 30% too narrow, by our tests."], "structure": {"cell": {"a": 12.121, "c": 9.193}, "sites": [["Sr", "18f", 0.0404, 0.4709, 0.3088], ["Sc", "3a", 0, 0, 0], ["Sc", "3b", 0, 0, 0.5], ["B", "18f", 0.0569, 0.1931, 0.2334], ["O", "18f", 0.0057, 0.2644, 0.1859], ["O", "18f", 0.0339, 0.8789, 0.1394], ["O", "18f", 0.0528, 0.1645, 0.3799]], "relaxed_in": "r²SCAN", "starting_structure": "a measured one from the Crystallography Open Database"}, "values": {"r²SCAN_gap_without_the_coupling_eV": 5.3, "r²SCAN_gap_with_the_coupling_eV": 5.3, "valence_top_at": "near k = (0.72, −0.56, 0.19)", "conduction_bottom_at": "Γ", "valence_spin_splitting_meV": 0, "valence_spin_splitting_coefficient_α_eV_Å": 0, "conduction_spin_splitting_meV": 0, "conduction_spin_splitting_coefficient_α_eV_Å": 0}, "ground_state": {"method": "r²SCAN", "program": "dft", "energy_above_hull_meV_per_atom": 0, "magnetic_order": "none"}, "notes_on_the_results": {"notes": ["Without the coupling, neither edge is a threefold level that lies clear of the other bands, so no split-off energy is given."]}, "run_times": {"this_property": ["r²SCAN+SOC single point with band energies (32 atoms, 3×3×3 k-mesh, with a search for the band edges): 11 min on 16 vCPUs (AMD EPYC)."]}}